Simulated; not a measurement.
{"formula": "Y2PdGeSi", "space_group": "C2/m", "property": "relaxed structure and formation energy", "method": {"name": "r²SCAN", "program": "dft", "known_error": "On alloys and other crystals with few anions or none in our tests, it missed measured formation enthalpies by 0.05 eV per atom and volumes by 1.5% on average. Its competing phases and elements may have used any of our builds. Put on one zero, their energies agreed within 0.13 meV per atom in nine of ten, but about one magnetic run in fifty ended in another state."}, "notes": ["The hull is built from a list of measured and predicted phases of these elements, in the same method. Most of those were relaxed by a learned potential and then loosely by DFT, which in a few left the potential's cell as it was.", "In our tests the cohesive energies of 22 transition metals missed by 0.4 eV per atom on average, and a compound carries its elements' errors in proportion.", "The states at the Fermi level are averaged over about 0.1 eV.", "A label such as Y1 counts that element's sites, in the structure's order.", "Our list of phases has no other structure of this formula, so none was compared.", "r²SCAN can give a metal moments that are too large, or that the real one lacks, and can choose the wrong order."], "values": {"formation_energy_eV_per_atom": -1.021, "energy_above_hull_meV_per_atom": 0, "cohesive_energy_eV_per_atom": 5.2, "band_gap_eV": 0.0, "states_at_fermi_level_per_eV_per_atom": 0.37, "unenhanced_sommerfeld_coefficient_mJ_per_K2_per_mol_of_atoms": 0.87, "density_g_per_cm3": 6.29, "volume_Å3_per_atom": 20.31, "magnetic_order": "ferromagnetic", "kind_of_order_is_decided_in_this_method": true, "net_moment_μB_per_formula_unit": 0.57, "dimensions_of_bonding": 3, "is_polar": false, "nearest_neighbours_Å": {"Si–Si": 2.47, "Pd–Si": 2.48, "Ge–Ge": 2.64, "Y–Ge": 2.94, "Y–Si": 2.98}, "neighbours": {"Y1": "2 Ge at 2.94 Å, 4 Si (2 at 3.03 and 2 at 3.06 Å), 4 Pd (1 at 3.06, 2 at 3.08 and 1 at 3.12 Å) and 4 Y (1 at 3.58, 1 at 3.60 and 2 at 3.70 Å) [1 more Si at 3.48 Å]", "Y2": "1 Si at 2.98 Å, 5 Ge (2 at 3.02, 1 at 3.06 and 2 at 3.09 Å), 2 Pd at 3.27 Å and 6 Y at 3.50 to 3.74 Å", "Pd": "3 Si (2 at 2.48 and 1 at 2.65 Å), 1 Ge at 2.69 Å and 6 Y at 3.06 to 3.27 Å", "Ge": "1 Ge at 2.64 Å, 1 Pd at 2.69 Å and 7 Y at 2.94 to 3.09 Å", "Si": "1 Si at 2.47 Å, 3 Pd (2 at 2.48 and 1 at 2.65 Å) and 5 Y (1 at 2.98, 2 at 3.03 and 2 at 3.06 Å) [1 more Y at 3.48 Å]"}, "shortest_distances_of_other_pairs_Å": {"Pd–Pd": 3.29, "Ge–Si": 3.95}, "lowest_mixture_of_other_formulas": [{"formula": "YPdSi", "space_group": "Pmmn", "share_of_atoms": 0.6, "formation_energy_eV_per_atom": -1.052, "structure_is_from": "the Materials Project"}, {"formula": "YGe", "space_group": "Cmcm", "share_of_atoms": 0.4, "formation_energy_eV_per_atom": -0.977, "structure_is_from": "the Materials Project"}], "energy_above_that_mixture_meV_per_atom": 0}, "structure": {"cell": {"a": 10.591, "b": 4.248, "c": 10.238, "beta": 118.11}, "sites": [["Y", "4i", 0.0032, 0, 0.3259], ["Y", "4i", 0.1865, 0, 0.1081], ["Pd", "4i", 0.2692, 0, 0.6308], ["Ge", "4i", 0.4799, 0, 0.1178], ["Si", "4i", 0.368, 0, 0.4358]], "relaxed_in": "r²SCAN", "before_relaxation": {"source": "a calculated one from the Open Quantum Materials Database", "space_group": "C2/m", "cell": {"a": 10.646, "b": 4.265, "c": 10.263, "beta": 118.22}, "sites": [["Y", "4i", 0.0007, 0, 0.3264], ["Y", "4i", 0.1846, 0, 0.1104], ["Pd", "4i", 0.2711, 0, 0.6286], ["Ge", "4i", 0.4752, 0, 0.1172], ["Si", "4i", 0.3681, 0, 0.4336]]}}, "notes_on_the_results": {"notes": ["DFT reaches this structure both by itself and after a learned potential has taken the relaxation's first steps. No distortion of lower symmetry was looked for, except any that an order of spins or orbitals brings, so the crystal may be unstable against one.", "The formation energy is relative to hcp Y (ferromagnetic in r²SCAN, unlike the real metal; the moments lower that metal by about 40 meV per Y atom), fcc Pd (ferromagnetic in r²SCAN, unlike the real metal; the moments lower that metal by about 10 meV per Pd atom), diamond Ge and diamond Si.", "The relaxed crystal is itself among the listed phases, one from OQMD."]}, "run_times": {"relaxation_and_ground_state": ["The learned potential PET-MAD, first guess at the structure, which DFT may not use (10 atoms): 18 s on 4 vCPUs (AMD EPYC).", "r²SCAN single point, 3 runs (10 atoms): from 18 s (60 k-points, spin-polarised) to 26 s (240 k-points, light settings) on 4 vCPUs, summing to 62 s.", "r²SCAN single point, 20 runs (spin-polarised): from 10 s (10 atoms, 240 k-points, light settings) to 59 s (40 atoms, 80 k-points, light settings) on 16 vCPUs (AMD EPYC), summing to 9.8 min.", "r²SCAN relaxation, 2 runs (10 atoms, spin-polarised): 16 s (100 k-points, 4 steps) and 33 s (240 k-points, 7 steps) on 16 vCPUs (AMD EPYC).", "r²SCAN single point with band energies (10 atoms, 512 k-points, bands at 282 k-points, spin-polarised): 43 s on 16 vCPUs (AMD EPYC).", "Together these used 3.1 vCPU-hours."]}}